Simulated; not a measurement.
{"material": "I4₁md TaP(101) on P6₃/mmc AlTi₄N₃(0001)", "family": "joints between two conductors", "design": {"substrate": "AlTi4N3", "film": "TaP", "fit": 1}, "method": "One abrupt interface between two stoichiometric slabs in vacuum, at 0 K, with the film strained to the substrate. Indices are on the axes of each space group's standard setting. Each crystal was relaxed beforehand in r²SCAN+rVV10 in VASP. The learned potential PET-MAD ranked its faces and endings, and with D3 chose the arrangement, and but for magnetic metals and some other magnets set the film's thinning and inner displacements and each slab's far face, which DFT holds as they are. r²SCAN+rVV10 in our DFT code (PAW, 480 eV, dipole correction) relaxed up to 6 Å on each side of the interface, and the same atoms of each slab alone, for up to three pairs of endings. The values are those of the pair with the highest work of separation less the cost of its two cuts, which is the potential's less what the bare slabs gain in DFT.", "check_against_measurements": {"summary": "The works were compared with published values for 30 pairs. The 6 pairs of solid elements, whose values rest on estimated surface energies, were 0.27 J/m² off (root mean square), but the 24 of a metal on a carbide, nitride or boride, mostly measured as liquid drops and then raised by 28% (the median by which the solid metals' calculated surface energies exceed their liquids' measured surface tensions), were 1.3 J/m² too high on average, and their differences hardly beat predicting none (1.15 against 1.26 J/m²). The work functions of 41 faces, nearly all of elements, were 0.31 eV off, and 0.11 eV too low on average. Works between other compounds, and the distance, are unchecked. About a fifth of the library was added after this comparison: most of its magnets, ordered alloys and semimetals, every crystal of over 24 atoms, and those with Pr, Nd or a noble gas.", "properties": {"work of separation": {"bar": "missed, with an error in a change of 1.18 J/m², against a bar of 0.45 and 1.44 for predicting no change", "least_change_taken_as_resolved": "1.45 J/m²"}, "contact potential": {"bar": "missed, with an error in a change of 0.41 eV, against a bar of 0.30 and 0.82 for predicting no change", "least_change_taken_as_resolved": "0.45 eV"}}}, "warnings": ["Nothing tests how far the two crystals would react in time, or whether this interface could be grown. Other faces, endings or oxygen contents can give very different values."], "caution": "Some of these results are doubtful; see the notes after them.", "substrate": {"formula": "AlTi4N3", "space_group": "P6_3/mmc", "lattice_lengths_A": [2.978, 2.978, 23.392], "face": "(0001)", "cells_in_the_ending": 1, "outer_planes_before_relaxing": "Ti, N at 1.2 Å, Ti at 2.4 Å", "on_the_relaxed_bare_face": "each element's outermost atom lies at a depth of 0.0 Å for Ti, 1.1 Å for N and 9.4 Å for Al", "bare_work_function_eV": 4.89}, "film": {"formula": "TaP", "space_group": "I4_1md", "lattice_lengths_A": [3.318, 3.318, 11.35], "face": "(101)", "cells_in_the_ending": 1, "outer_planes_before_relaxing": "P, Ta at 0.5 Å, Ta at 1.3 Å, P at 2.4 Å", "on_the_relaxed_bare_face": "each element's outermost atom lies at a depth of 0.0 Å for P and 0.6 Å for Ta", "note": "The lattice lengths are the unstrained crystal's, and the bare levels the strained film's.", "bare_work_function_eV": 4.71}, "fit": "3 cells of TaP(101) on 8 of AlTi₄N₃(0001), with [13-1] along [5-4-10], in 61.5 Å² and 112 atoms; the film is strained by +3.7% and +0.8% in the plane and −1.4% along its normal", "values": {"work_of_separation_J_per_m2": 4.47, "shortest_distance_across_A": 2.29, "contact_potential_eV": -0.18}, "standard_errors": {"work_of_separation_J_per_m2": 0.07, "contact_potential_eV": 0.45, "shortest_distance_across_A": 0.05}, "definitions": {"work_of_separation_J_per_m2": "The energy to part the interface into two relaxed slabs, with the film still strained.", "shortest_distance_across_A": "The shortest distance between an atom of the substrate and one of the film.", "contact_potential_eV": "The film's work function less the substrate's, on the bare faces that join.", "standard_errors": "Rough allowances for tied endings, a field in a slab, charge in r²SCAN's bands or a semimetal's gap on the k-mesh. They aren't statistical, and leave out the method's own error."}, "search": ["the learned potential PET-MAD, with D3's dispersion, relaxed 32 placings of 4 pairs of endings, and has a work of separation of 4.97 J/m² for this one", "AlTi₄N₃ ends, before relaxing and in one cell of its face, in Ti, N at 1.2 Å, Ti at 2.4 Å", "TaP ends, before relaxing and in one cell of its face, in P, Ta at 0.5 Å, Ta at 1.3 Å, P at 2.4 Å"], "other_endings": ["in the same DFT with TaP ending in P, P at 0.8 Å, Ta at 1.3 Å, Ta at 2.1 Å, which ranks 0.05 J/m² behind: contact potential +0.72 eV and work of separation 4.60 J/m², with a bare work function of 5.60 eV for TaP and P–Ti nearest across (its joined cell's furthest atom, of P, moved 0.37 Å)", "another pair of endings ties with the first, in this ranking or in the potential's alone, so its values could have come first"], "bonding": "shortest distance across 2.29 Å (P–Ti, the film's atom first); contacts within 1.17 times their covalent radii and 0.7 Å of both atoms' shortest: P–Ti 11.4 per nm² at 2.29–2.60 Å, Ta–Ti 11.4 per nm² at 2.75–3.36 Å", "structure": {"cell_A": [[-1.489, 7.738, 0.0], [-7.446, -2.579, 0.0], [0.0, 0.0, 36.0]], "symbols": "Al Ti N Ti N Ti N Ti Al Ti N Ti N Ti N Ti Al Ti N Ti N Ti N Ti Al Ti N Ti N Ti N Ti Al Ti N Ti N Ti N Ti Al Ti N Ti N Ti N Ti Al Ti N Ti N Ti N Ti Al Ti N Ti N Ti N Ti P Ta Ta P P Ta Ta P P Ta Ta P P Ta Ta P P Ta Ta P P Ta Ta P P Ta Ta P P Ta Ta P P Ta Ta P P Ta Ta P P Ta Ta P P Ta Ta P", "substrate_atoms": 64, "positions_from_the_learned_potential_A": [[-4.47, 0.86, 6.53], [-5.96, -0.0, 8.75], [-5.96, 1.72, 9.9], [-4.47, 0.86, 11.1], [-5.96, 0.0, 12.33], [-5.96, 1.73, 13.59], [-4.46, 0.87, 14.81], [-5.92, -0.04, 15.83], [-5.96, 3.43, 6.53], [-7.45, 2.58, 8.75], [-7.45, 4.3, 9.9], [-5.96, 3.44, 11.1], [-7.45, 2.57, 12.33], [-7.45, 4.27, 13.59], [-5.97, 3.43, 14.82], [-7.47, 2.56, 15.99], [-1.49, 0.86, 6.53], [-2.98, -0.0, 8.75], [-2.98, 1.72, 9.9], [-1.5, 0.86, 11.1], [-2.98, 0.0, 12.33], [-2.98, 1.72, 13.61], [-1.45, 0.85, 14.83], [-2.95, 0.05, 15.94], [-2.98, 3.43, 6.53], [-4.47, 2.58, 8.75], [-4.47, 4.3, 9.9], [-2.99, 3.44, 11.1], [-4.47, 2.58, 12.34], [-4.49, 4.29, 13.59], [-3.01, 3.42, 14.82], [-4.56, 2.58, 16.02], [-4.47, 6.01, 6.53], [-5.96, 5.16, 8.75], [-4.47, -0.86, 9.9], [-4.47, 6.02, 11.1], [-5.96, 5.15, 12.34], [-4.46, -0.85, 13.56], [-4.51, 6.06, 14.76], [-5.98, 5.17, 15.96], [-5.96, -1.72, 6.53], [-0.0, -0.0, 8.75], [-7.45, -0.86, 9.9], [-5.96, -1.72, 11.1], [-8.93, 5.15, 12.33], [-7.47, -0.87, 13.57], [-5.97, -1.75, 14.72], [-8.9, 5.08, 16.0], [-7.45, 0.86, 6.53], [-1.49, 2.58, 8.75], [-1.49, 4.3, 9.9], [-7.45, 0.86, 11.1], [-1.49, 2.58, 12.34], [-1.5, 4.29, 13.57], [-7.44, 0.86, 14.77], [-1.48, 2.59, 15.9], [-1.49, 6.01, 6.53], [-2.98, 5.16, 8.75], [-2.98, 6.88, 9.9], [-1.5, 6.02, 11.1], [-2.99, 5.16, 12.34], [-2.97, 6.9, 13.59], [-1.49, 6.0, 14.77], [-3.05, 5.18, 15.83], [-4.65, 4.03, 29.47], [-5.11, -0.22, 28.26], [-3.41, 2.72, 27.67], [-5.85, 1.95, 27.22], [-4.26, 4.7, 26.25], [-4.57, 0.71, 25.3], [-2.99, 3.46, 24.47], [-5.39, 2.75, 24.0], [-3.78, 5.53, 23.19], [-4.12, 1.52, 22.16], [-2.53, 4.26, 21.38], [-4.93, 3.53, 20.78], [-4.82, 0.31, 20.09], [-3.65, 2.24, 18.98], [-6.52, 0.89, 18.34], [-4.35, 4.35, 17.77], [-6.14, -1.99, 29.47], [-8.09, 1.5, 28.26], [-6.39, 4.44, 27.67], [-1.38, 6.25, 27.22], [-5.75, -1.32, 26.25], [-7.55, 2.43, 25.3], [-5.97, 5.18, 24.47], [-8.37, 4.46, 24.0], [-5.27, -0.49, 23.19], [-7.08, 3.26, 22.17], [-5.51, 5.97, 21.34], [-7.91, 5.25, 20.79], [-7.77, 2.06, 20.14], [-6.66, 3.97, 18.87], [-1.95, 5.12, 18.34], [-6.01, -1.58, 17.79], [-1.67, 2.31, 29.47], [-3.62, 5.8, 28.26], [-0.44, 1.0, 27.67], [-2.87, 0.23, 27.22], [-1.28, 2.98, 26.25], [-3.08, 6.73, 25.3], [-7.45, -0.84, 24.47], [-2.41, 1.03, 24.0], [-0.8, 3.81, 23.19], [-1.12, -0.21, 22.16], [-6.99, -0.04, 21.38], [-1.95, 1.81, 20.88], [-3.31, 6.31, 20.09], [-0.74, 0.55, 18.98], [-3.59, -1.01, 18.37], [-1.41, 2.75, 18.2]], "relaxed_positions_A": [[-4.47, 0.86, 6.53], [-5.96, -0.0, 8.75], [-5.96, 1.72, 9.9], [-4.47, 0.86, 11.1], [-5.97, 0.0, 12.34], [-5.96, 1.72, 13.6], [-4.45, 0.87, 14.82], [-5.92, -0.03, 15.88], [-5.96, 3.43, 6.53], [-7.45, 2.58, 8.75], [-7.45, 4.3, 9.9], [-5.96, 3.44, 11.1], [-7.46, 2.58, 12.34], [-7.45, 4.29, 13.61], [-5.98, 3.44, 14.82], [-7.48, 2.56, 16.0], [-1.49, 0.86, 6.53], [-2.98, -0.0, 8.75], [-2.98, 1.72, 9.9], [-1.5, 0.86, 11.1], [-2.99, 0.01, 12.34], [-3.0, 1.73, 13.61], [-1.46, 0.87, 14.85], [-2.97, 0.06, 15.97], [-2.98, 3.43, 6.53], [-4.47, 2.58, 8.75], [-4.47, 4.3, 9.9], [-2.99, 3.44, 11.1], [-4.48, 2.59, 12.34], [-4.49, 4.3, 13.59], [-3.03, 3.45, 14.83], [-4.58, 2.59, 16.02], [-4.47, 6.01, 6.53], [-5.96, 5.16, 8.75], [-4.47, -0.86, 9.9], [-4.47, 6.02, 11.1], [-5.97, 5.16, 12.34], [-4.47, -0.85, 13.59], [-4.51, 6.06, 14.78], [-5.98, 5.18, 15.97], [-5.96, -1.72, 6.53], [-0.0, -0.0, 8.75], [-7.45, -0.86, 9.9], [-5.96, -1.72, 11.1], [-8.94, 5.15, 12.34], [-7.47, -0.87, 13.59], [-5.98, -1.74, 14.74], [-8.91, 5.1, 16.0], [-7.45, 0.86, 6.53], [-1.49, 2.58, 8.75], [-1.49, 4.3, 9.9], [-7.45, 0.86, 11.1], [-1.5, 2.59, 12.34], [-1.5, 4.31, 13.58], [-7.43, 0.87, 14.78], [-1.48, 2.64, 15.86], [-1.49, 6.01, 6.53], [-2.98, 5.16, 8.75], [-2.98, 6.88, 9.9], [-1.5, 6.02, 11.1], [-2.99, 5.17, 12.34], [-2.99, 6.91, 13.6], [-1.49, 6.01, 14.79], [-3.05, 5.21, 15.88], [-4.67, 3.96, 29.57], [-5.13, -0.28, 28.35], [-3.43, 2.66, 27.77], [-5.87, 1.88, 27.32], [-4.28, 4.63, 26.35], [-4.59, 0.65, 25.4], [-3.01, 3.4, 24.57], [-5.41, 2.68, 24.09], [-3.8, 5.46, 23.29], [-4.15, 1.44, 22.25], [-2.54, 4.2, 21.47], [-4.95, 3.49, 20.9], [-4.86, 0.25, 20.14], [-3.67, 2.21, 19.12], [-6.59, 0.82, 18.4], [-4.38, 4.31, 17.82], [-6.16, -2.06, 29.57], [-8.11, 1.44, 28.35], [-6.41, 4.38, 27.77], [-1.4, 6.18, 27.32], [-5.77, -1.39, 26.35], [-7.57, 2.37, 25.4], [-5.99, 5.12, 24.57], [-8.39, 4.4, 24.09], [-5.29, -0.56, 23.29], [-7.1, 3.17, 22.26], [-5.52, 5.93, 21.44], [-7.91, 5.19, 20.91], [-7.79, 1.99, 20.22], [-6.68, 3.92, 18.96], [-1.95, 4.98, 18.4], [-6.03, -1.63, 17.84], [-1.69, 2.24, 29.57], [-3.64, 5.74, 28.35], [-0.46, 0.94, 27.77], [-2.89, 0.16, 27.32], [-1.3, 2.91, 26.35], [-3.1, 6.67, 25.4], [-7.48, -0.9, 24.57], [-2.43, 0.96, 24.09], [-0.82, 3.74, 23.29], [-1.16, -0.29, 22.25], [-7.01, -0.1, 21.47], [-1.97, 1.75, 20.98], [-3.33, 6.22, 20.14], [-0.73, 0.49, 19.15], [-3.62, -1.08, 18.41], [-1.47, 2.57, 18.15]], "largest_force_eV_per_A": 0.053}, "notes_on_the_results": {"warnings": ["TaP has few states at its Fermi level, which its faces, strain or doping can therefore move, and it's calculated without spin–orbit coupling."]}, "run_times": ["structure search with the learned potential PET-MAD and D3 (112 atoms): 221 s on 16 vCPUs (AMD EPYC).", "r²SCAN+rVV10 relaxation of a slab in our DFT code, 5 runs (48 to 112 atoms): 29 to 203 s each on 16 vCPUs (AMD EPYC).", "r²SCAN+rVV10 single point of a slab in our DFT code, 2 runs (112 atoms): 239 to 415 s each on 60 vCPUs (Intel Xeon).", "r²SCAN+rVV10 single point of a slab in our DFT code, 3 runs (48 to 64 atoms): 59 to 157 s each on 16 vCPUs (AMD EPYC, Intel Xeon)."]}